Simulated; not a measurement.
{"formula": "Cs3CuCd2F9", "space_group": "C2/m", "property": "orbital make-up of the electronic states", "method": {"name": "r²SCAN+U (U = 3 eV on Cu), with Löwdin's projections of the states", "program": "our DFT code", "known_error": "In our tests on eleven compounds of Cr to Ni, VASP's U, which acts on other orbitals than our DFT code's, gave the d states 1 to 9 points more of the valence edge, in one made the lowest empty state another band's, and moved the d states' centre up by up to 0.4 eV and the anion's p down by up to 0.6 in the five where those were compared, while another choice of orbitals often changes a share by 10 to 60% of itself."}, "notes": ["Our DFT code projects the states on free atoms' orbitals, made orthogonal by Löwdin's method, and our own script averages over energy, so counts and shares are approximate.", "A shell's centre is the mean energy of the middle 80% of its filled states, over all its element's atoms, and its marks are the means around their 10% and 90% points. Its count includes its share of the bonds, so a formally empty shell has one too.", "What a shell has below the lowest energy that is counted, as in the 2s bands of N, O and F, is left out, so its count can be short.", "In our tests against measurement (in arXiv:1505.05245 and arXiv:2007.11150), r²SCAN put the d states of Zn and Cd 1.6 to 3.2 eV too high.", "Energies are from the valence-band top, and states are counted down to −12 eV, or −17 for Cs 5p and Cd 4d. A shell may have gaps between its marks, so its centre is a mean and needn't be a level. Weight in a distant band can pull a mark far out, and the centre too.", "The U lowers the filled states of the shell that it acts on and raises the empty ones, so these figures depend on its size.", "The shares of the highest filled and the lowest empty state are means over any states that are degenerate with them. Those within 0.3 eV can differ, since a flatter band nearby can outweigh that state.", "The rest of the states lies in shells that aren't named, such as most elements' outer s, or in no orbital, as between the atoms. Most metals' empty p shells aren't projected on, so their neighbours' counts and shares take in part of that weight.", "The empty d shell of Cs isn't projected on, so the other atoms' shares take in part of that weight.", "These states are calculated without spin–orbit coupling, which would split Cs 5p.", "The remaining notes are on the crystal's structure and ground state.", "In our tests on five chlorides and bromides, the gap in r²SCAN with a U was up to 1.5 eV too narrow. We have tested no fluoride, whose gap may be several eV too narrow.", "r²SCAN+U can choose the wrong magnetic order, or give one to a crystal that really has none.", "With a U, an order of the d orbitals can distort a crystal far more than it really does."], "caution": "The crystal's structure or ground state is in some doubt; see the notes after the results.", "structure": {"cell": {"a": 10.912, "b": 6.111, "c": 7.616, "beta": 92.37}, "sites": [["Cs", "2a", 0, 0, 0], ["Cs", "4i", 0.3299, 0, 0.6664], ["Cu", "2c", 0, 0, 0.5], ["Cd", "4i", 0.3386, 0, 0.1762], ["F", "2b", 0, 0.5, 0], ["F", "4e", 0.25, 0.25, 0], ["F", "4i", 0.1758, 0, 0.3348], ["F", "8j", 0.072, 0.2281, 0.6526]], "relaxed_in": "r²SCAN+U (U = 3 eV on Cu)", "starting_structure": "a calculated one from the Alexandria database"}, "values": {"filled_shells": {"Cs 5p": {"electrons_per_atom": 6.0, "centre_eV": -5.3, "lower_mark_eV": -6.0, "upper_mark_eV": -3.6}, "Cu 3d": {"electrons_per_atom": 9.1, "centre_eV": -2.86, "lower_mark_eV": -4.9, "upper_mark_eV": -0.9}, "Cd 4d": {"electrons_per_atom": 9.9, "centre_eV": -5.81, "lower_mark_eV": -6.5, "upper_mark_eV": -3.6}, "F 2p": {"electrons_per_atom": 5.8, "centre_eV": -2.18, "lower_mark_eV": -4.7, "upper_mark_eV": -1.2}}, "shares_within_0.3_eV_of_the_valence_band_top_percent": {"F 2p": 52, "Cu 3d": 40, "Cd 4d": 6, "the rest": 2}, "shares_within_0.3_eV_of_the_conduction_band_bottom_percent": {"Cu 3d": 78, "F 2p": 17, "the rest": 5}, "shares_of_the_highest_filled_state_percent": {"F 2p": 56, "Cu 3d": 35, "Cd 4d": 8, "the rest": 2}, "shares_of_the_lowest_empty_state_percent": {"Cu 3d": 78, "F 2p": 16, "the rest": 6}}, "ground_state": {"method": "r²SCAN+U", "program": "our DFT code", "energy_above_hull_meV_per_atom": 13, "magnetic_order": "antiferromagnetic"}, "notes_on_the_results": {"notes": ["The highest energy at which Cs 5p holds most of the states is −4.89 eV, with no empty range between that and the next filled states.", "The remaining notes are on the crystal's structure and ground state.", "The crystal's relaxation began in space group P-3m1 with 15 atoms in the primitive cell, and didn't keep that symmetry.", "The electrons with a U may settle in several states, and this is the lowest that a search found in this cell."]}, "run_times": {"this_property": ["Our DFT code, r²SCAN+U single point with density of states (30 atoms, 48 k-points, 432-point k-mesh for the density of states, spin-polarised): 5.9 min on 16 vCPUs (Intel Xeon)."]}}